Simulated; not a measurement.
{"formula": "NbCo3", "space_group": "P6_3/mmc", "property": "magnetic moments under pressure", "method": {"name": "r²SCAN, from cells of slightly less and more volume with the shape and atoms relaxed, at 0 K", "program": "dft", "known_error": "In our tests of r²SCAN on three strongly magnetic metals, the net moment's fall with pressure was within 12% of the measured one in two of them, but three times too small in YFe₂, and in 29 crystals whose d ln m/d ln V was 1 or more, another meta-GGA found no magnetic order in half, and typically differed by a factor of two in the rest."}, "notes": ["The remaining notes are on the crystal's structure and ground state.", "r²SCAN puts the magnetic metals Cr, Fe and Co too low in energy beside many of their compounds, so one that has been made can seem unstable, most of all where that element is among its competing phases.", "r²SCAN can give a metal moments that are too large, or that the real one lacks, and can choose the wrong order."], "caution": "Some of these results are doubtful; see the notes after them.", "values": {"log_moment_slope_with_log_volume": 3.2, "hydrostatic_bulk_modulus_GPa": 192}, "structure": {"cell": {"a": 5.147, "c": 4.207}, "sites": [["Nb", "2c", "1/3", "2/3", 0.25], ["Co", "6h", 0.8405, 0.681, 0.25]], "relaxed_in": "r²SCAN", "starting_structure": "a calculated one from the Materials Project"}, "ground_state": {"method": "r²SCAN", "program": "dft", "energy_above_hull_meV_per_atom": 40, "magnetic_order": "antiferromagnetic"}, "notes_on_the_results": {"notes": ["With 2% less and more volume (steps of 0.02 in ln V), and the shape and atoms relaxed, in the same magnetic order, the pressure changes by +3.94 and −3.72 GPa, which is a bulk modulus of 192 GPa. Each 1% of volume changes a by 0.32% and c by 0.36%.", "The integral of the spin density's size, which is 1.04 μB per atom, changes by −6.88% when squeezed and by +5.91% when stretched, so d ln m/d ln V is 3.20.", "Its elastic constants didn't settle whether the structure is mechanically stable, and these results are for it with its symmetry kept.", "The remaining notes are on the crystal's structure and ground state.", "Another structure of this formula, one from the Materials Project in space group P6_3mc, lies 10 meV per atom below the crystal.", "In its magnetic order, a distortion strains the crystal by up to 0.3% and shifts atoms by up to 0.02 Å, which is averaged out in the structure that is given."]}, "run_times": {"this_property": ["r²SCAN relaxation in a fixed cell, 8 runs (16 atoms, 448 k-points, spin-polarised): from 18 s (2 steps) to 93 s (3 steps) on 16 vCPUs, summing to 7.2 min."]}}